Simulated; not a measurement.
{"formula": "Ni2TiSn", "space_group": "Fm-3m", "property": "relaxed structure and ground state", "method": {"name": "vdW-DF2", "program": "VASP 6.6.1", "in_general": "The crystal is relaxed with density functional theory in VASP, a plane-wave PAW code, using vdW-DF2, a nonlocal van der Waals functional, with spin. DFT starts from a learned potential's guess (PET-MAD or PET-OMat) where that lies near the starting structure, and from the starting structure too where the guess goes far. A few collinear magnetic orders are tried wherever a moment survives, and the relaxation keeps the starting symmetry unless such an order lowers it. All this is at 0 K, for perfectly ordered crystals, without zero-point energy, spin–orbit coupling or a Hubbard U. VASP gives the energies, forces and stresses, and our own optimiser moves the atoms and the cell, with the stress corrected for the finite cutoff."}, "structure": {"cell": {"a": 6.268}, "sites": [["Ni", "8c", 0.25, 0.25, 0.25], ["Ti", "4a", 0, 0, 0], ["Sn", "4b", 0.5, 0.5, 0.5]], "relaxed_in": "vdW-DF2", "starting_structure": "a measured one from the Crystallography Open Database", "before_relaxation": {"space_group": "Fm-3m", "cell": {"a": 6.089}, "sites": [["Ni", "8c", 0.25, 0.25, 0.25], ["Ti", "4a", 0, 0, 0], ["Sn", "4b", 0.5, 0.5, 0.5]]}}, "values": {"volume_Å3_per_atom": 15.39, "density_g_per_cm3": 7.66, "formation_energy_eV_per_atom": -0.273, "band_gap_eV": 0.0, "magnetic_order": "none"}, "measured": ["Measured at an unlisted temperature: a = 6.089 Å (Jeitschko, Metallurgical Transactions 1, 3159, 1970; COD 1538588). The relaxed volume is 9.1% larger."], "notes_on_the_results": {"notes": ["Relaxed Ni₂TiSn: space group Fm-3m, 4 atoms in the primitive cell, 15.39 Å³ per atom, 7.66 g/cm³", "Neighbours: Ni has 4 Sn at 2.71 Å, 4 Ti at 2.71 Å and 6 Ni at 3.13 Å. Ti has 8 Ni at 2.71 Å and 6 Sn at 3.13 Å. Sn has 8 Ni at 2.71 Å and 6 Ti at 3.13 Å.", "Formation energy: −0.273 eV per atom, from ferromagnetic fcc Ni (space group Fm-3m), hcp Ti (space group P6_3/mmc) and grey Sn (space group Fd-3m).", "Magnetism: no moments. No lower state came from starting with parallel or opposed spins.", "Band gap (vdW-DF2): none, so it is a metal. The density of states at the Fermi level, averaged over about 0.1 eV, is 0.69 per eV per atom."]}, "run_times": {"this_calculation": ["VASP, vdW-DF2 single point, 9 runs (light settings): from 19 s (4 atoms, 4×4×4 k-mesh, spin-polarised) to 3.2 min (8 atoms, 256 k-points, spin-polarised) on 16 vCPUs, summing to 10 min.", "The learned potential PET-OMat, finite-difference Hessian to precondition DFT's relaxation, 2 runs (4 atoms): 7 to 8 s each on 4 vCPUs (Intel Xeon).", "VASP, vdW-DF2 relaxation, 2 runs (4 atoms, 3 steps): 1.8 min (7×7×7 k-mesh) and 2.5 min (12×12×12 k-mesh) on 16 vCPUs.", "VASP, vdW-DF2 single point with band energies (4 atoms, 9×9×9 k-mesh, bands at 72 k-points): 78 s on 16 vCPUs (AMD EPYC).", "Together these used 4.2 vCPU-hours."]}}